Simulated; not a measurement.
{"film": "amorphous HfAl₂O₅", "guest": "Ru", "charge": "+2", "method": "Plane-wave PAW DFT in our DFT code, at Γ, in fixed periodic cells with one added atom of the guest. Many starts were proposed by a learned potential, and r²SCAN found every structure here, with a cutoff of 330 eV, coarse grids and a held total spin. Energies are single points at those structures, with a free spin and the program's search for lower electronic states, in r²SCAN, r²SCAN+rVV10 and PBEsol at 570 eV, and in HSE06 and DD-PBE0 at 510 eV. (The cutoffs are smooth, and the program's warnings quote their upper ends, 10% higher.) Another method may prefer another site, spin or path than r²SCAN's. DD-PBE0 is PBE0 with 1/ε∞ of exact exchange, here 0.3. A full shell with a wide gap was tested for a magnetic state only in r²SCAN. There is no spin–orbit coupling, and no thermal or zero-point term. A cell's highest filled and lowest empty Kohn–Sham levels are given where they lie at the guest, shifted for its images, which can put them outside the gap.", "cells": "The film is modelled by 6 periodic cells, with no surface, which were chosen from 8 for a low energy and a wide gap. First the learned potential PET-MAD-S 1.6 quenched them from the melt at a median rate of about 70 K/ps, with springs to keep hot anions from pairing. r²SCAN, in an earlier build of our DFT code, then aged each by keeping whichever of over 100 local disturbances lowered it, and r²SCAN+rVV10 relaxed it to zero stress. This record uses 2 of them.", "check_against_measurements": "This film and charge haven't been checked. In the method's main check, which it missed, singly charged ions' barriers in SiO₂ and As₂Se₃ were about a quarter too low. Six looser comparisons were from 56% too low to 31% too high, and four disputed or doubtful measurements were missed by factors of 2 to 9.", "known_errors": "Cells' barriers scatter by a median 21% of their mean. A missed chain leaves a barrier too high, and a missed site too low. Searched twice as hard from another seed, 11 barriers under 2.8 eV moved by a mean of 7% (37% at worst). Higher ones are usually too high: 11 moved by a mean of 12% (39% at worst), mostly downwards. The RPA, at r²SCAN's structures, differed from 113 full shells' barriers by a mean of 4%, and VASP's r²SCAN from 14 barriers by 1%. In cells four times as large, 9 barriers at charge +1 moved by a mean of 1.4%, and 3 other saddles weren't found again. Real films have rarer and deeper traps, and other defects, than a few small cells do.", "film_alone": {"atoms_in_a_cell": {"Al": 28, "Hf": 14, "O": 70}, "density_g_per_cm3": 5.83, "r²SCAN_permittivity_at_Γ_as_a_median_of_three_cells": {"static": 13.56, "optical": 3.38}, "gap_at_Γ_eV": {"r²SCAN": 4.77, "r²SCAN+rVV10": 4.72, "PBEsol": 4.12, "HSE06": 5.89, "DD-PBE0": 7.15}}, "definitions": "A cell's barrier is the highest top on the lowest chain of hops found that takes the guest from its lowest site to a site at least 10 Å away, and counts from the lowest site. The search, in r²SCAN, pulled the guest from the low sites in many directions, ran elastic bands between some of them, converged the saddles that mattered, and relaxed to both sides of each. The other methods were run only at the first site and r²SCAN's one or two highest tops, so they can miss their own highest. It's that atom's own barrier, with no field and no other defect. The charge is the whole cell's, and the barrier has no correction for its images. The film's strain energy is that of its atoms as they stand, with the guest taken away, over the untouched film. Its lasting change compares the last site with the first, each emptied and relaxed. Two of the film's atoms count as bonded up to 0.33 Å over their covalent radii's sum, unless both are Si, Ge, B or P and they share two or more N, O or C neighbours. A bond is listed as broken or made only if their distance also changes by over 0.5 Å, and a metal's contacts with metals, Si or Ge aren't listed.", "methods_spread_percent_of_r²SCAN's": 5, "methods_agree_on_the_cells'_order": true, "rates": {"about": "log₁₀ of the rate a second of such a move, from each method's mean barrier, with an assumed prefactor of 10¹³ a second, no field, and the film and the charge unchanged. An error of 0.2 eV is 1.5 powers of ten at 400 °C.", "100 °C": {"r²SCAN": -33.7, "r²SCAN+rVV10": -34.3, "PBEsol": -34.8, "HSE06": -33.1, "DD-PBE0": -32.7, "r²SCAN's_slowest_and_fastest_cells": [-43.0, -24.6]}, "400 °C": {"r²SCAN": -12.9, "r²SCAN+rVV10": -13.2, "PBEsol": -13.5, "HSE06": -12.5, "DD-PBE0": -12.3, "r²SCAN's_slowest_and_fastest_cells": [-18.0, -7.8]}}, "by_cell": {"cell 1": {"search": "8 paths that a learned potential proposed, 344 pulls and 23 bands met 214 sites and 44 converged saddles, in 14,821 force calls, of which the last 5,369 gained little or nothing.", "r²SCAN": {"lowest_site": {"film's_bonds_changed": {"broken": {"Al–O": 3, "Hf–O": 1}, "made": {"Al–O": 2, "Hf–O": 1}}, "neighbours_Å": "O 2.08, O 2.08, O 2.12, O 2.14, O 2.16, O 2.27, Hf 2.68, Hf 2.70", "guest's_Bader_charge_e": 1.06, "cell's_moment_μB": 0, "highest_filled_level": {"over_the_film's_valence_edge_eV": 1.14, "share_on_the_guest": 0.71}, "lowest_empty_level": {"over_the_film's_valence_edge_eV": 3.57, "share_on_the_guest": 0.62}, "film's_strain_energy_eV": 2.7, "atoms_within_3.6_Å_of_the_guest_xyz": "O -0.08 -1.98 -0.61; O -0.72 1.79 0.77; O -1.24 0.05 -1.73; O 1.23 -0.26 1.73; O -1.22 -0.89 1.54; O 1.40 0.75 -1.62; Hf 0.47 -0.75 -2.53; Hf 1.86 -1.89 0.48; Al -1.55 -2.19 0.41; Al -1.33 0.83 2.35; O 2.04 -1.95 -1.80; Al 0.37 2.92 1.65; Al -2.50 2.41 0.33; Al -0.13 -1.58 3.12; O 0.59 -2.87 2.01"}, "highest_top": {"distance_from_the_lowest_site_Å": 4.1, "film's_bonds_changed_since_then": {"broken": {"Al–O": 3}, "made": {"Al–O": 1}}, "neighbours_Å": "O 2.03, O 2.06, O 2.10, O 2.18, O 2.23, Al 2.56", "guest's_Bader_charge_e": 1.05, "cell's_moment_μB": 2.0, "guest's_Hirshfeld_moment_μB": 1.64, "highest_filled_level": {"over_the_film's_valence_edge_eV": 0.99, "share_on_the_guest": 0.72}, "lowest_empty_level": {"over_the_film's_valence_edge_eV": 2.32, "share_on_the_guest": 0.79}, "film's_strain_energy_eV": 3.76, "atoms_within_3.6_Å_of_the_guest_xyz": "O 0.09 -0.47 1.97; O -0.75 0.21 -1.91; O -2.05 0.15 0.46; O 1.98 -0.78 -0.47; O 0.70 1.81 -1.11; Al -1.26 1.91 -1.15; Hf 1.92 -1.21 1.59; Al 1.07 0.53 -2.52; Hf -1.80 -1.22 2.01; Al -2.42 -0.28 -1.84; O -1.51 -2.62 0.68; O -1.72 2.63 0.36"}, "hops": [{"top_eV": 2.42, "neighbours_at_the_top_Å": "O 2.06, O 2.06, O 2.06, O 2.17, O 2.47", "next_site_eV": 1.18, "neighbours_there_Å": "O 2.03, O 2.05, O 2.11, O 2.11, O 2.23, O 2.32", "guest_moves_Å": 3.8, "film's_largest_move_Å": 0.7, "lesser_sites_passed": 4}, {"top_eV": 2.6, "neighbours_at_the_top_Å": "O 2.02, O 2.04, O 2.10, O 2.41, O 2.42, Hf 2.51, O 2.58, Al 2.79", "next_site_eV": 1.51, "neighbours_there_Å": "O 2.09, O 2.10, O 2.19, O 2.21, O 2.22, O 2.27, Al 2.55", "guest_moves_Å": 1.2, "film's_largest_move_Å": 0.5}, {"top_eV": 2.78, "neighbours_at_the_top_Å": "O 2.03, O 2.06, O 2.10, O 2.18, O 2.23, Al 2.56", "next_site_eV": 0.43, "neighbours_there_Å": "O 2.12, O 2.16, O 2.17, O 2.17, O 2.17, O 2.19", "guest_moves_Å": 2.8, "film's_largest_move_Å": 0.7, "lesser_sites_passed": 2}, {"top_eV": 2.38, "neighbours_at_the_top_Å": "O 1.97, O 2.01, O 2.06, O 2.43, Al 2.45, Al 3.10", "next_site_eV": 1.24, "neighbours_there_Å": "O 2.02, O 2.07, O 2.17, O 2.27, O 2.27, O 2.43, Al 2.59", "guest_moves_Å": 2.9, "film's_largest_move_Å": 0.7, "lesser_sites_passed": 2}, {"top_eV": 2.12, "neighbours_at_the_top_Å": "O 2.02, O 2.10, O 2.13, O 2.16", "next_site_eV": 1.13, "neighbours_there_Å": "O 2.10, O 2.10, O 2.16, O 2.16, O 2.17, O 2.24, Al 2.45", "guest_moves_Å": 2.7, "film's_largest_move_Å": 0.4, "lesser_sites_passed": 1}, {"top_eV": 1.46, "neighbours_at_the_top_Å": "O 1.95, O 1.99, O 2.00, O 2.04", "next_site_eV": 1.73, "neighbours_there_Å": "O 1.99, O 2.00, O 2.00, O 2.11, O 2.28, Hf 2.68", "guest_moves_Å": 1.5, "film's_largest_move_Å": 0.8, "lesser_sites_passed": 1}], "film's_bonds_changed_at_the_end": {"broken": {"Hf–O": 1}, "made": {"Al–O": 4}}, "lasting_change_in_the_film_eV": 0.0}}, "cell 2": {"search": "10 paths that a learned potential proposed, 373 pulls and 22 bands met 192 sites and 40 converged saddles, in 15,604 force calls, of which the last 4,750 gained little or nothing.", "r²SCAN": {"first_site": {"film's_bonds_changed": {"broken": {"Al–O": 1, "Hf–O": 4}, "made": {"Al–O": 2, "Hf–O": 3}}, "neighbours_Å": "O 2.05, O 2.09, O 2.10, O 2.13, O 2.21, O 2.25, Hf 2.54", "guest's_Bader_charge_e": 1.07, "cell's_moment_μB": 0, "highest_filled_level": {"over_the_film's_valence_edge_eV": 1.7, "share_on_the_guest": 0.71}, "lowest_empty_level": {"over_the_film's_valence_edge_eV": 3.9, "share_on_the_guest": 0.59}, "film's_strain_energy_eV": 3.21, "atoms_within_3.6_Å_of_the_guest_xyz": "O 1.59 1.16 0.56; O -1.49 0.54 1.36; O 1.50 -0.79 -1.23; O 0.61 -0.79 1.89; O -1.65 -1.26 -0.77; O -0.79 0.86 -1.93; Hf 1.26 -2.16 0.43; Al -2.46 -1.04 0.88; Al 0.84 -0.08 -2.81; Al -0.75 -0.33 3.12; Al -1.94 -0.62 -2.51; Al -2.00 2.20 1.36; Hf 3.12 0.76 -0.79; Al -1.87 2.25 -1.58; Hf 2.38 0.41 2.32; O -1.44 3.07 -0.06; O 1.98 1.29 -2.44; O 3.06 -1.11 1.14; O -0.28 -3.44 0.04; O -1.80 -1.64 2.47; O -0.39 -1.42 -3.21"}, "highest_top": {"distance_from_the_lowest_site_Å": 2.0, "film's_bonds_changed_since_then": {"broken": {"Al–O": 5, "Hf–O": 1}, "made": {"Al–O": 4, "Hf–O": 1}}, "neighbours_Å": "O 1.93, O 1.95, O 2.04, O 2.09, Hf 2.60", "guest's_Bader_charge_e": 0.94, "cell's_moment_μB": 0.0, "guest's_Hirshfeld_moment_μB": 0.04, "highest_filled_level": {"over_the_film's_valence_edge_eV": 1.16, "share_on_the_guest": 0.62}, "lowest_empty_level": {"over_the_film's_valence_edge_eV": 2.62, "share_on_the_guest": 0.6}, "film's_strain_energy_eV": 5.12, "atoms_within_3.6_Å_of_the_guest_xyz": "O 0.27 0.06 -1.91; O -1.87 0.19 0.51; O -0.15 -1.55 1.32; O 2.05 0.41 -0.12; Hf 1.69 -0.46 1.92; Al -1.85 -1.79 0.54; Al 1.65 1.21 -1.68; Al -2.34 1.33 -0.90; O -0.75 2.63 -1.04; Al -2.18 0.37 2.42; O 1.93 1.88 1.96; O 1.97 -2.12 -1.70; Al 1.15 -1.07 -3.10; O -0.77 -3.35 -0.54; O -1.07 1.77 2.86"}, "hops": [{"top_eV": 4.14, "neighbours_at_the_top_Å": "O 1.93, O 1.95, O 2.04, O 2.09, Hf 2.60", "next_site_eV": 1.75, "neighbours_there_Å": "O 2.04, O 2.09, O 2.11, O 2.11, O 2.15, O 2.26, Al 2.45, Hf 2.58", "guest_moves_Å": 2.9, "film's_largest_move_Å": 1.5, "lesser_sites_passed": 3}, {"top_eV": 3.72, "neighbours_at_the_top_Å": "O 2.03, O 2.04, O 2.06, O 2.08, O 2.42, Al 2.44, Al 2.53", "next_site_eV": 0.81, "neighbours_there_Å": "O 2.04, O 2.08, O 2.10, O 2.17, O 2.28, O 2.58", "guest_moves_Å": 4.8, "film's_largest_move_Å": 0.5, "lesser_sites_passed": 4}, {"top_eV": 3.16, "neighbours_at_the_top_Å": "O 1.93, O 2.00, O 2.08, O 2.10, O 2.29, Hf 2.45", "next_site_eV": 1.93, "neighbours_there_Å": "O 1.93, O 2.03, O 2.12, O 2.12, O 2.21, O 2.27, Hf 2.47", "guest_moves_Å": 3.3, "film's_largest_move_Å": 1.7, "lesser_sites_passed": 4}, {"top_eV": 3.82, "top_is": "the highest point of a pull or a band, as no saddle converged", "neighbours_at_the_top_Å": "O 1.92, O 1.99, O 2.07, O 2.20, O 2.23, Hf 2.55, O 2.64", "next_site_eV": 2.57, "neighbours_there_Å": "O 1.94, O 2.07, O 2.09, O 2.15, O 2.17, O 2.20, Hf 2.62, Hf 2.65", "guest_moves_Å": 1.6, "film's_largest_move_Å": 1.4, "lesser_sites_passed": 1}, {"top_eV": 3.8, "neighbours_at_the_top_Å": "O 1.91, O 1.94, O 1.97, O 2.13, Hf 2.55, O 2.63", "next_site_eV": 1.65, "neighbours_there_Å": "O 1.95, O 1.99, O 2.11, O 2.12, O 2.14, O 2.18, Al 2.46, Hf 2.65", "guest_moves_Å": 1.3, "film's_largest_move_Å": 0.9}, {"top_eV": 4.1, "neighbours_at_the_top_Å": "O 2.03, O 2.05, O 2.06, O 2.07, O 2.47, Al 2.59, O 2.62", "next_site_eV": 3.39, "neighbours_there_Å": "O 2.00, O 2.08, O 2.12, O 2.19, O 2.34, O 2.36, Al 2.52", "guest_moves_Å": 2.9, "film's_largest_move_Å": 0.9, "lesser_sites_passed": 4}], "film's_bonds_changed_at_the_end": {"broken": {"Al–O": 4, "Hf–O": 5}, "made": {"Al–O": 3, "Hf–O": 6}}, "lasting_change_in_the_film_eV": -0.3}}}, "doubts": ["Some of these results are doubtful; see the notes after them."], "notes_on_the_results": {"doubts": ["At the highest top in cell 1, the state in r²SCAN, r²SCAN+rVV10, PBEsol, HSE06 and DD-PBE0 has a moment of about 2 μB, but the structure was found with 0.", "In cell 1 the single points put the barrier far from the search's own, so an electronic state probably differs.", "At the highest top in cell 2, the state in HSE06 and DD-PBE0 has a moment of about 2 μB, but the structure was found with 0."]}, "run_times": ["further relaxations at one charge, in r²SCAN at the searches' cutoff, in our DFT code, 2 runs (113 atoms): 1,820 to 2,257 s each on 16 vCPUs (Intel Xeon, Intel Xeon 6975P-C).", "a stretch of the search for hops, in r²SCAN at the searches' cutoff, in our DFT code, 6 runs (113 atoms): 4,583 to 7,920 s each on 16 vCPUs (AMD EPYC, Intel Xeon).", "searches for saddles and their ends with a learned potential, and not DFT, 4 runs (113 atoms): 722 to 848 s each on one shared H100.", "saddles from proposed paths, in r²SCAN at the searches' cutoff, in our DFT code, 2 runs (113 atoms): 3,256 to 5,016 s each on 16 vCPUs (AMD EPYC, Intel Xeon 6975P-C).", "bands that could complete a lower chain, in r²SCAN at the searches' cutoff, in our DFT code (113 atoms): 71 s on one H100.", "single points in r²SCAN, with the search for lower states, in our DFT code, 8 runs (112 to 113 atoms): 142 to 4,515 s each on 8 vCPUs (AMD EPYC, Intel Xeon).", "single points in r²SCAN, then r²SCAN+rVV10, then PBEsol, with the search for lower states, in our DFT code, 6 runs (113 atoms): 556 to 2,192 s each on 8 vCPUs (Intel Xeon).", "single points in HSE06, then DD-PBE0, with the search for lower states, in our DFT code, 6 runs (113 atoms): 47 to 129 s each on one H100.", "relaxations of the film with the guest taken out, in r²SCAN at the searches' cutoff, in our DFT code, 2 runs (112 atoms): 377 to 673 s each on 4 vCPUs (Intel Xeon).", "a stretch of the search for hops, in r²SCAN at the searches' cutoff, in our DFT code (113 atoms): 662 s on one H100."]}